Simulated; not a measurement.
{"step": "CH3CH2CH* → CH3CH2C* + H*", "face": "Ir(211)", "about": "Part of a network of reactions for the thermal atomic layer deposition of Ir on itself. The slab was cut from the crystal at rev-vdW-DF2's lattice (a = 3.859 Å), and is 8.5 Å thick, with its lowest 50% of atoms held. It has (111) terraces three atoms wide, between (100) steps. In rev-vdW-DF2's tests of this slab with Cl, CO and an adatom, a finer k-mesh than the energies' moved an energy of adsorption by up to 0.008 eV (0.4%), a wider cell (where the site was the same) by 0.009 eV (0.5%), and more held layers by 0.02 eV (1.2%), where the percentages are of those energies' mean size.", "method": "Plane-wave PAW DFT in our DFT code. rev-vdW-DF2 made the structures and vibrations, from starts that learned potentials proposed, and r²SCAN+rVV10, optB88-vdW and RPBE are single points on those structures. optB88-vdW is close kin to rev-vdW-DF2, so their agreement shows little, and RPBE has no dispersion, so it binds large fragments too weakly. A star marks what is adsorbed. Each fragment is alone in its cell on a clean face, where a film that grows is crowded and rough. Energies are electronic, with no zero-point energy unless they say so. The slab is Ir72, with its lowest 36 atoms held, in a cell of 1.09 nm² by 25 Å, with a dipole correction. Its k-mesh is 2×2 shifted for structures and 3×3 shifted for energies, which are extrapolated from a Gaussian smearing of 0.2 eV. Each energy had a search for lower electronic states. rev-vdW-DF2's also tested for a magnet, and the other methods have spin only where it found one. Wavenumbers are with the slab held still, so by the reduced mass the stretch of a bond to one of its atoms is too low, by up to about half where that atom is much the lighter. Reactants and products are each at their lowest found, and apart, from runs that aren't among those timed here. Atoms count as bonded within 1.22 times the sum of their covalent radii plus 0.1 Å, and hollows of different stacking aren't told apart.", "search": "The learned potential PET-MAD began 18 scans and 40 guesses with the bonds half made, and refined the lowest, which it also tried at 24 other places. Another learned potential climbed from 32 copies of the lowest tops. DFT tried 4 of the lowest paths, and a lower one may exist. Moves between sites and conformers are taken to be faster than the step. One calculator jumped between all these structures, which is the likely cause of any warning on its trajectory's energy.", "known_errors": ["Against 15 barriers of small molecules on Ru, Rh, Ir and NiAl, derived from measurements (three are those of functionals that match molecular beams, one of them RPBE), the mean absolute error was 0.41 eV (46% of the mean size) in rev-vdW-DF2, 0.50 (55%) in r²SCAN+rVV10, 0.35 (39%) in optB88-vdW and 0.16 (18%) in RPBE. On average rev-vdW-DF2 put the 7 from the gas 0.56 eV (77%) too low, the 5 splittings on the surface 0.29 eV (31%) too low and the 3 recombinations 0.28 eV (22%) too high. In rev-vdW-DF2, 29 differences between them of over 0.2 eV (0.87 on average) were 58% off, and 86% had the right sign. So rev-vdW-DF2 missed our pass mark (0.2 eV and 25%, with differences under 50% off and 85% right in sign). RPBE met it. Trends between faces are barely tested. No measured case had a halogen, a precursor or a large ligand, or was on Mo or a silicide.", "A random 162 steps were searched again on PET-MAD alone, about three times as hard and from another seed. In rev-vdW-DF2 its top was over 0.1 eV lower (about 14% of a typical barrier) in 24, and that much higher in 11. Only 10 of the lower ones were converged saddles that lead to the products, and those were at most 0.5 eV lower.", "As a test of the program alone, VASP made r²SCAN+rVV10 single points on the same structures for 1099 steps of smaller fragments without spin. Its barriers differed from our DFT code's by a mean 0.004 eV (0.6% of their mean size), and by at most 0.03."], "outcome": "The top is a saddle that was converged on DFT's forces, with a negative curvature along its mode. DFT relaxations from its two sides gave the structures before and after it. Those could stop at 0.05 eV/Å, so either may be a shelf and no true minimum.", "top_above_the_reactants_eV": {"rev-vdW-DF2": 0.31, "r²SCAN+rVV10": 0.23, "optB88-vdW": 0.38, "RPBE": 0.36, "range": "0.15 eV, 47% of their mean size (0.15 eV without RPBE)"}, "reaction_energy_eV": {"rev-vdW-DF2": -0.58, "r²SCAN+rVV10": -0.7, "optB88-vdW": -0.49, "RPBE": -0.48, "range": "0.22 eV, 39% of their mean size (0.21 eV without RPBE)", "signs": "agree"}, "rates": {"about": "By transition-state theory, at kT/h over the highest in free energy of the top and the two sides, with no tunnelling, diffusion or count of equivalent paths. Where two fragments meet, a constant is per site, and is to be multiplied by both coverages. The adsorbate's atoms vibrate harmonically on a rigid slab, with imaginary modes and those under 50 cm⁻¹ raised to that, which understates the entropy of what is loosely bound.", "°C": [200, 300, 400], "forward": {"rev-vdW-DF2_zero_point_change_to_the_top_eV": -0.12, "rev-vdW-DF2_prefactor_over_the_top_at_300_°C_per_s": "9.5e+12", "log10_rate_constant_per_s": {"rev-vdW-DF2": [10.9, 11.4, 11.6], "r²SCAN+rVV10": [11.8, 12.0, 12.2], "optB88-vdW": [10.2, 10.7, 11.1], "RPBE": [10.4, 10.9, 11.2], "range": [1.6, 1.3, 1.1], "range_without_RPBE": [1.6, 1.3, 1.1]}}, "backward": {"rev-vdW-DF2_zero_point_change_to_the_top_eV": -0.02, "rev-vdW-DF2_prefactor_over_the_top_at_300_°C_per_s": "1.5e+13", "log10_rate_constant_per_s": {"rev-vdW-DF2": [3.8, 5.5, 6.7], "r²SCAN+rVV10": [3.4, 5.1, 6.4], "optB88-vdW": [4.1, 5.7, 6.9], "RPBE": [4.3, 5.9, 7.0], "range": [0.9, 0.8, 0.6], "range_without_RPBE": [0.7, 0.6, 0.5]}}}, "in_rev-vdW-DF2": {"apart": {"CH3CH2CH*": "C to 2 Ir", "CH3CH2C*": "C to 3 Ir", "H*": "H to 2 Ir"}, "along_the_path": {"before": {"eV_against_the_top_on_the_structures_mesh": -0.33, "parting_C1–H2_Å": 1.11, "bonded": "C to 2 Ir"}, "top": {"eV_against_the_top_on_the_structures_mesh": 0.0, "parting_C1–H2_Å": 1.4, "bonded": "C to 2 Ir; H to 1 Ir"}, "after": {"eV_against_the_top_on_the_structures_mesh": -0.84, "parting_C1–H2_Å": 2.81, "bonded": "C to 2 Ir; H to 2 Ir"}}, "at_the_top": {"bonds_to_the_slab_Å": {"C1–Ir(s)": [1.95, 2.0], "H2–Ir(s)": [1.72]}, "own_bonds_Å": {"C1–H2": 1.4, "C1–C3": 1.49, "C3–H4": 1.11, "C3–H5": 1.11, "C3–C6": 1.53, "C6–H7": 1.1, "C6–H8": 1.1, "C6–H9": 1.1}, "bader_charge_e": -0.13, "bader_charges_e": {"C1": -0.3, "H2": -0.0, "C3": 0.05, "H4": 0.03, "H5": 0.05, "C6": 0.03, "H7": 0.02, "H8": 0.01, "H9": -0.0}, "work_function_eV": {"clean": 5.53, "with_it": 4.97}, "d_band_centre_of_the_bonded_atoms_when_clean_eV": -1.9, "largest_move_of_a_slab_atom_Å": 0.12, "wavenumbers_cm-1": "568i 58 70 99 206 255 350 425 548 676 768 928 1020 1042 1097 1218 1274 1358 1374 1435 1439 1806 2905 2929 2941 3008 3018", "structure_Å": "C1 0.00 0.00 1.33; H2 0.27 -1.31 1.76; C3 0.58 0.86 2.41; H4 -0.14 0.88 3.25; H5 0.58 1.89 2.00; C6 1.97 0.45 2.88; H7 2.68 0.48 2.05; H8 2.32 1.15 3.66; H9 1.97 -0.56 3.30; Ir(s) 0.68 -1.42 0.10; Ir(s) -1.46 0.32 0.09"}}, "run_times": ["a search for a fragment's poses with the learned potential PET-MAD (81 atoms): 615 s on 16 vCPUs (Intel Xeon).", "a search for a step's saddles with the learned potential PET-MAD (81 atoms): 1,182 s on 16 vCPUs (AMD EPYC).", "rev-vdW-DF2 search for a saddle and its ends in our DFT code, with the learned potential PET-MAD choosing the steps, 2 runs (81 atoms): 678 to 1,888 s each on 16 vCPUs (AMD EPYC).", "rev-vdW-DF2 relaxation of a slab in our DFT code (72 atoms): 37 s on 16 vCPUs (AMD EPYC).", "rev-vdW-DF2 single point on a slab in our DFT code, with a search for lower electronic states, 3 runs (72 to 81 atoms): 23 to 314 s each on 16 vCPUs (AMD EPYC).", "r²SCAN+rVV10 single point on a slab in our DFT code, with a search for lower electronic states, 2 runs (72 to 81 atoms): 120 to 531 s each on 16 vCPUs (AMD EPYC, Intel Xeon).", "optB88-vdW single point on a slab in our DFT code, with a search for lower electronic states, 2 runs (72 to 81 atoms): 48 to 68 s each on 16 vCPUs (AMD EPYC).", "RPBE single point on a slab in our DFT code, with a search for lower electronic states, 2 runs (72 to 81 atoms): 37 to 113 s each on 16 vCPUs (AMD EPYC).", "searches for saddles and their ends with a learned potential, and not DFT (81 atoms): 37 s on one shared H100.", "rev-vdW-DF2 force constants of an adsorbate by finite differences in our DFT code, 2 runs (81 atoms): 397 to 494 s each on 16 vCPUs (AMD EPYC)."]}